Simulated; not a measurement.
{"material": "amorphous Si₄O₅N₂", "defect": "As in place of Si", "method": "These results are calculated by density functional theory, in the hybrid HSE06 unless a key names another functional. The film is modelled by 6 periodic cells, with no surface, which were chosen from 32 for a low energy, a wide gap and few dangling bonds. First learned NEP potentials quenched them from the melt at about 4 K/ps and a chosen density, with springs against gas molecules, and the learned PET-MAD-S 1.6 annealed those. r²SCAN then aged each by keeping whichever of over 100 local disturbances lowered it, and r²SCAN+rVV10 relaxed it to zero stress. Plain r²SCAN then relaxed its atoms once more. Each site is a random Si atom of a cell. The film only relaxes about the defect, and isn't melted or annealed with it, so an impurity that was there during growth may be bonded otherwise. Our plane-wave PAW DFT code relaxed each charge at fixed volume and spin, first in r²SCAN (500 eV) from distorted starts and from the neighbouring charges' structures, and then in HSE06 (450 eV) from the best of those, at the k-point (¼, ¼, ¼), with Γ too for the band edges. Spin–orbit coupling and zero-point motion are left out. Charged cells have Kumagai and Oba's correction, and vertical levels that of Gake et al., both in our own code, with the film's dielectric constants from perturbation theory in r²SCAN, at Γ in one to three of its cells.", "known_error": "In our tests, mostly on vacancies, H and main-group guests in oxides and nitrides, a site's thermodynamic level in HSE06 moved by 0.05 eV in VASP at the same structures (root mean square), by 0.2 in a cell four times as large, and by 0.2 with 60% more starts, which moved a mean of six sites by 0.1. Most hardly moved, and a few by 1 eV or more. Those starts moved HSE06's vertical levels by 0.4 eV, and formation energies in both HSE06 and r²SCAN by 0.2, apart from two sites in Si₃N₄. Where we compared them, HSE06's gaps of such cells lay from about 1.5 eV under measured ones (SiO₂ and AlN) to about 1 over (Nb₂O₅), so whether a level near an edge is in a real film's gap isn't settled.", "check_against_measurements": "We found no measured level of an identified defect in an amorphous nitride. In HSE06, eleven vertical levels in amorphous oxides were 0.9 eV from measured absorption, photoemission and detrapping energies (root mean square), which misses our bar of 0.6, though an absorption also has the attraction that these leave out. The error in a change was 1.2 eV, against 2.1 for predicting none. HSE06's thermodynamic levels in two silicate glasses failed against redox potentials in melts: under 80% of pairs were in order, and changes were worse than predicting none. A melt compensates each charge and these cells don't, and the errors follow the defect's charge, by about 1 eV for each unit.", "warnings": ["Some of these results are doubtful; see the notes after them."], "definitions": "A level is the Fermi level at which two relaxed charges are equal in energy, whatever barrier lies between them. A vertical level keeps the atoms of its first charge, and has no attraction between electron and hole. Each method's edges are its own highest filled and lowest empty levels of the same cell with nothing added. They can be tail states, and they and the film's own traps can lie on the miscoordinated atoms that a fast quench leaves. U is the level at which a charge gains an electron less that at which it loses one. It is given only at sites where every carrier is on or beside the defect, and the spin on the As changes in both steps with no bond between anions made or broken, so its mean needn't be the difference of the mean levels. A carrier counts as spread if under about half of it lies in a sphere of 15 atoms' volume. So small a cell can't hold a shallow, hydrogen-like state. A state with no unpaired electron is spin-restricted. Each method has its own state of each charge, which is the lowest that it found, except that one with a spread carrier has to be 0.7 eV lower to count, and one with a carrier trapped elsewhere 0.5 eV. Charges that weren't tried can be lower, as the film itself can trap further carriers. A bond is any contact within 0.45 Å of the covalent radii's sum that no third atom bridges at over 80°. Formation energies have the Fermi level at the method's own valence edge, and exchange atoms with black As and Si. They leave out what the glass itself gained, where undoing the defect shows a gain. If the As held all the change, its formal valence would be the charge plus 4. An atom's spin or share is that in its Voronoi cell.", "charges_tried": ["+1", "0", "−1"], "site": "4 of 6", "place_angstrom": [0.57, 9.61, 8.66], "bonds_of_the_Si_that_was_there_in_r2scan": "O at 1.60, O at 1.63, O at 1.66, N at 1.69 Å", "the_host_cells_atoms_by_number_of_bonds_in_r2scan": {"N": {"3": 20}, "O": {"2": 50}, "Si": {"4": 40}}, "structure_before_relaxing_made_from_the_r2scan_host": {"lattice_angstrom": [[11.634, 0.081, 0.13], [0.072, 10.887, 0.218], [0.131, 0.229, 11.407]], "positions_angstrom": {"N1": [5.5, 7.4, 11.11], "N2": [5.78, 10.94, 4.86], "N3": [0.69, 7.97, 0.64], "N4": [2.12, 9.98, 9.23], "N5": [9.8, 7.62, 12.07], "N6": [10.91, 5.09, 2.33], "N7": [3.94, 0.5, 9.6], "N8": [4.57, 8.75, 9.26], "N9": [9.28, 4.69, 0.34], "N10": [4.95, 4.87, 10.03], "N11": [6.13, 4.45, 7.3], "N12": [11.59, 7.49, 3.46], "N13": [0.51, 0.34, 4.69], "N14": [11.84, 6.14, 11.01], "N15": [1.89, 5.86, 1.93], "N16": [-0.2, 3.01, 0.3], "N17": [7.74, 4.02, 9.64], "N18": [2.92, 6.78, 10.64], "N19": [6.68, 0.52, 10.71], "N20": [10.61, 3.16, 5.19], "O21": [3.92, 6.02, 3.93], "O22": [7.98, 4.08, 4.97], "O23": [8.92, 4.46, 7.3], "O24": [6.73, 4.95, 0.52], "O25": [9.63, 2.28, 8.35], "O26": [8.79, 9.92, 0.2], "O27": [10.57, 6.12, 5.68], "O28": [1.85, 9.17, 4.85], "O29": [2.54, 2.8, 7.56], "O30": [9.46, 2.97, 2.76], "O31": [3.2, 11.35, 3.69], "O32": [6.92, 0.56, 2.13], "O33": [2.06, 4.56, 9.42], "O34": [8.93, 7.74, 4.4], "O35": [6.54, 7.03, 8.44], "O36": [5.43, 2.13, 3.46], "O37": [8.08, 1.61, 4.38], "O38": [3.67, 5.8, 7.96], "O39": [4.35, 5.2, 1.32], "O40": [0.36, 2.37, 2.86], "O41": [11.3, 8.68, 9.73], "O42": [5.16, 6.63, 6.15], "O43": [5.59, 2.44, 9.02], "O44": [0.9, 9.08, 7.18], "O45": [1.57, 0.88, 11.17], "O46": [10.46, 4.46, 9.43], "O47": [3.73, 4.32, 5.83], "O48": [0.88, 5.04, 4.41], "O49": [5.04, 1.81, 0.3], "O50": [1.63, 2.74, 5.1], "O51": [3.3, 9.46, 11.58], "O52": [7.85, 8.63, 2.26], "O53": [4.09, 7.69, 2.33], "O54": [0.49, 4.34, 7.08], "O55": [3.92, 1.74, 5.64], "O56": [10.64, 1.11, 10.55], "O57": [4.25, 10.2, 7.05], "O58": [8.82, 10.91, 9.17], "O59": [4.41, 8.71, 4.84], "O60": [7.68, 6.39, 6.2], "O61": [1.29, 9.88, 2.48], "O62": [11.31, 11.01, 8.44], "O63": [7.36, 8.97, 9.81], "O64": [6.49, 8.84, 6.5], "O65": [10.79, 8.93, 5.56], "O66": [0.68, 2.49, 9.22], "O67": [7.64, 2.49, 0.63], "O68": [10.43, 9.51, 2.14], "O69": [8.31, 6.04, 2.57], "O70": [6.32, 7.25, 3.83], "Si71": [7.95, 4.17, 11.35], "Si72": [6.58, 1.28, 0.72], "Si73": [6.5, 7.27, 6.83], "Si74": [11.42, 4.7, 5.72], "Si75": [4.72, 7.48, 3.86], "Si76": [5.26, 1.36, 10.18], "Si77": [3.51, 6.12, 2.35], "Si78": [9.15, 8.89, 1.35], "Si79": [1.83, 10.48, 3.87], "Si80": [2.94, 2.93, 6.01], "Si81": [4.4, 1.12, 4.25], "Si82": [6.09, 8.05, 9.62], "Si83": [3.78, 10.1, 8.61], "Si84": [5.26, 9.67, 5.84], "Si85": [7.92, 10.36, 10.37], "Si86": [3.96, 8.17, 10.79], "Si87": [9.54, 5.86, 1.53], "Si88": [7.63, 4.78, 6.4], "Si89": [11.87, 8.76, 2.27], "Si90": [5.44, 5.73, 11.47], "Si91": [0.53, 9.64, 5.71], "Si92": [7.81, 7.39, 3.3], "Si93": [6.11, 3.98, 9.0], "Si94": [10.92, 4.71, 10.96], "Si95": [0.54, 5.82, 3.02], "Si96": [-0.7, 3.27, 1.98], "Si97": [10.08, 0.9, 9.03], "Si98": [10.47, 7.53, 4.8], "Si99": [3.39, 5.48, 9.53], "Si100": [2.67, 10.72, 10.69], "Si101": [0.36, 1.9, 10.71], "Si102": [11.21, 7.77, 11.09], "Si103": [0.3, 2.05, 4.48], "Si104": [6.72, 1.08, 3.67], "Si105": [1.36, 3.61, 8.29], "Si106": [9.04, 2.97, 4.35], "Si107": [9.17, 3.78, 8.72], "Si108": [1.47, 6.44, 0.34], "Si109": [4.63, 5.24, 6.79], "As110": [0.57, 9.61, 8.66]}}, "gap_in_hse06_ev": 5.61, "gap_in_r2scan_ev": 4.63, "levels": [{"charges": "+1/0", "above_valence_edge_in_hse06_ev": 2.36, "below_conduction_edge_in_hse06_ev": 3.25, "above_valence_edge_in_r2scan_ev": 1.44}, {"charges": "0/−1", "above_valence_edge_in_hse06_ev": 1.36, "below_conduction_edge_in_hse06_ev": 4.25, "above_valence_edge_in_r2scan_ev": 0.77}, {"charges": "+1/−1", "above_valence_edge_in_hse06_ev": 1.86, "below_conduction_edge_in_hse06_ev": 3.75, "above_valence_edge_in_r2scan_ev": 1.11}], "vertical_levels": [{"from_charge": "+1", "to_charge": "0", "above_valence_edge_in_hse06_ev": 4.64, "below_conduction_edge_in_hse06_ev": 0.96}, {"from_charge": "0", "to_charge": "+1", "above_valence_edge_in_hse06_ev": -0.1, "below_conduction_edge_in_hse06_ev": 5.7, "notes_on_hse06": ["Here it lies within the valence band."]}, {"from_charge": "0", "to_charge": "−1", "above_valence_edge_in_hse06_ev": 3.95, "below_conduction_edge_in_hse06_ev": 1.66}, {"from_charge": "−1", "to_charge": "0", "above_valence_edge_in_hse06_ev": 0.45, "below_conduction_edge_in_hse06_ev": 5.15}], "u_by_charge_in_hse06_ev": {"0": -1.0}, "states_in_hse06": [{"charge": "+1", "unpaired_electrons": 0, "lowest_of_the_charges_tried_at_fermi_levels": "below 1.86 eV", "formation_energy_in_r2scan_ev": 4.57, "correction_included_in_hse06_ev": 0.43, "bonds_of_the_added_As": "O at 1.67, O at 1.70, N at 1.71, O at 1.72 Å", "unpaired_electrons_tried_in_either_method": [0], "starts": {"HSE06": 2, "r²SCAN": 13}, "largest_force_ev_per_angstrom": 0.015, "relaxed_positions_of_atoms_that_moved_over_0.15_angstrom": {"O56": [10.76, 1.0, 10.52]}}, {"charge": "0", "unpaired_electrons": 1, "carriers": "on or beside the defect", "formation_energy_in_r2scan_ev": 6.01, "bonds_of_the_added_As": "O at 1.76, O at 1.77, N at 1.78, O at 1.96 Å", "atoms_with_most_spin": [{"atom": "As110", "spin": 0.41}, {"atom": "O41", "spin": 0.24, "from_the_added_atom_angstrom": 2.0, "bonds": "Si at 1.61, As at 1.96 Å"}, {"atom": "O44", "spin": 0.17, "from_the_added_atom_angstrom": 1.8, "bonds": "Si at 1.59, As at 1.77 Å"}], "unpaired_electrons_tried_in_either_method": [1], "starts": {"HSE06": 2, "r²SCAN": 12}, "largest_force_ev_per_angstrom": 0.048, "relaxed_positions_of_atoms_that_moved_over_0.15_angstrom": {"N13": [0.54, 0.39, 4.45], "O28": [1.89, 9.23, 4.55], "O31": [3.24, 11.41, 3.51], "O34": [9.0, 7.83, 4.5], "O41": [10.94, 8.74, 9.88], "O44": [1.42, 9.68, 6.94], "O61": [1.27, 9.95, 2.26], "O65": [11.02, 8.87, 5.72], "O69": [8.35, 6.04, 2.72], "Si79": [1.86, 10.56, 3.62], "Si91": [0.69, 9.75, 5.52], "As110": [0.6, 9.44, 8.5]}}, {"charge": "−1", "unpaired_electrons": 0, "carriers": "on or beside the defect", "lowest_of_the_charges_tried_at_fermi_levels": "above 1.86 eV", "formation_energy_in_r2scan_ev": 6.78, "correction_included_in_hse06_ev": 0.25, "bonds_of_the_added_As": "O at 1.68, O at 1.85, N at 1.90 Å", "other_minima": [{"uncorrected_energy_over_this_in_hse06_ev": 0.89, "unpaired_electrons": 0}], "unpaired_electrons_tried_in_either_method": [0, 2], "starts": {"HSE06": 2, "r²SCAN": 28}, "largest_force_ev_per_angstrom": 0.015, "relaxed_positions_of_atoms_that_moved_over_0.15_angstrom": {"N3": [0.75, 7.87, 0.81], "N4": [2.17, 9.91, 9.02], "N13": [0.21, 0.55, 4.61], "N16": [-0.34, 2.86, 0.22], "N19": [6.81, 0.55, 10.57], "N20": [10.56, 3.31, 5.17], "O25": [9.48, 2.24, 8.34], "O27": [10.59, 6.28, 5.82], "O28": [1.69, 9.7, 5.62], "O31": [3.07, 11.38, 3.9], "O40": [0.41, 2.56, 2.83], "O41": [11.34, 8.6, 9.93], "O44": [0.21, 8.85, 7.36], "O45": [1.57, 0.84, 11.02], "O55": [4.0, 1.86, 5.67], "O56": [10.86, 0.85, 10.04], "O58": [8.95, 10.7, 8.99], "O61": [1.38, 9.68, 2.9], "O62": [11.08, 11.27, 7.46], "O65": [10.68, 9.19, 5.47], "Si79": [1.66, 10.57, 4.24], "Si85": [8.07, 10.35, 10.29], "Si89": [11.94, 8.72, 2.43], "Si91": [0.1, 10.09, 6.19], "Si97": [10.16, 0.78, 8.55], "Si98": [10.49, 7.69, 4.92], "Si100": [2.64, 10.66, 10.52], "Si101": [0.32, 1.8, 10.52], "Si102": [11.26, 7.7, 11.25], "Si103": [0.26, 2.21, 4.44], "As110": [1.15, 8.35, 8.65]}}], "notes_on_the_results": {"warnings": ["HSE06 often shares a hole between two O in silica, as at five of our six sites of Al there, where spin resonance finds it on one."]}}